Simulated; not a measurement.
{"material": "amorphous SiO₂/largely crystalline HfO₂ with an oxide layer of 50% Gd and 50% Ta", "family": "dipole layers between amorphous silica and largely crystalline hafnia", "design": {"dopant": "Gd", "codopant": "Ta", "share": 50}, "added_cations_1e14_per_cm2": {"Gd": 3.63, "Ta": 3.63}, "method": "Learned potentials made this structure. NEP89 quenched the two films, and PET-MAD relaxed them, and then, with every mass set to 25 u, melted the middle of the stack at 5000 K, held it at 3200 K for 4.5 ps, cooled it to 1400 K in 9 ps and then to 100 K, and relaxed it. r²SCAN in VASP at 420 eV (PAW, Γ point, dipole correction) then relaxed it for up to 12 steps, towards 0.12 eV/Å. Atoms tagged 0 stayed where the potentials put them, and those tagged 2 moved as one body. A threshold shift is the vacuum step of a blank, which is the same stack with a layer of HfO₂, less this stack's. The learned potential is poor for open 4f shells, so it melted Y in place of Gd, and only the DFT relaxation tells the two apart. There Gd is trivalent, with its 4f electrons held in the core, so their levels are left out of the gap. Our DFT code has no PAW file of Eu, Gd or Yb with 4f in the core, so VASP calculated these cells. The undoped ones are our DFT code's.", "check_against_measurements": "This method missed its check: for six elements, differences between mean shifts were 0.32 V off, where 0.25 was allowed and predicting no change gives 0.44. That supports a large change's direction, and not its size. The other quantities are unchecked. Measured with Gd alone, in other stacks: about −0.35 V from a cap of unknown dose, though +0.11 V without the gate's silicon overlayer (Caraveo-Frescas et al., Applied Physics Letters, 2012).", "limits": "There is no silicon channel, gate metal or fixed charge, and the layer was put at the interface by hand. The potentials have no explicit long-range electrostatics. PET-MAD's energies favour large dipoles more than r²SCAN's do, so it probably exaggerates differences between layers. The slab's free faces can set its gap. The melt's height is fixed by an assumed volume for each oxide, which the added thickness mostly repeats.", "note": "This is one small glass. Its step scatters from glass to glass by 0.6 to 1.2 V, depending on the layer, so only the mean of many is a prediction. A state's shares are of its weight inside VASP's PAW spheres, and another division would give other shares.", "zero_of_the_shifts": "The blank only adds HfO₂ to HfO₂, which should shift nothing, yet its vacuum step lies 0.26 ± 0.05 V from that of the stack with no layer, for an unknown cause. So the zero of these shifts is unsure by about that much, and those from the blank were mostly more negative than the measured ones. This layer's mean shift is negative from the blank and positive from the stack with no layer, so the calculation doesn't show which way it moves a threshold.", "threshold_shift_of_all_cells_V": {"mean": -0.164, "standard_error": 0.07, "cells": 128, "mean_from_the_stack_with_no_layer": 0.1}, "r2SCAN": {"vacuum_step_hafnia_less_silica_eV": -1.08, "slab_gap_eV": 3.889, "highest_filled_state_shares": {"Si": 0.0, "O": 0.9, "Hf": 0.07, "Gd": 0.03, "Ta": 0.0}, "lowest_empty_state_shares": {"Si": 0.0, "O": 0.21, "Hf": 0.13, "Gd": 0.06, "Ta": 0.61}, "threshold_shift_V": -0.168, "largest_force_left_eV_per_angstrom": 0.172, "dopants": {"Gd": {"effective_coordination_number": 5.65, "oxygen_bond_angstrom": 2.279, "share_of_its_oxygens_on_Si": 0.16, "share_of_its_oxygens_on_Hf": 0.63}, "Ta": {"effective_coordination_number": 4.69, "oxygen_bond_angstrom": 1.924, "share_of_its_oxygens_on_Si": 0.06, "share_of_its_oxygens_on_Hf": 0.53}}, "Si_O_Si_bridges": 46, "oxygens_on_one_Si": 4, "O_O_bonds": 0}, "structure_from_the_learned_potentials": {"cell_angstrom": [10.5, 10.5, 30.0], "elements": "Si O O O O O O Si O Si O O Si O Si Si O O O O O O O Si O Si Si Si O Si O O Si O Si O O O Si Si O O O O O O Si Si O O O O O O Si Si O O O O O Si Si O O O O Si O Si O Si Hf O O Hf O O Hf Hf Hf O O Hf O O Hf O O O O O O Hf Hf O O Hf O O O O O O O O Hf O O Hf O O Hf Hf O O Hf O O O O O O Hf O Hf O O O Hf O O O Hf Hf Hf Hf O O O O O Hf Hf O O O O Gd O O O O Ta Ta Gd O O O Ta O Gd O Ta Gd O O O", "tags": "111010101010111010011001010101100011111010010110000111001101001101000001211112221112221121212212111211121112221221221211222121111212212121212222111111111111111111111111", "positions_angstrom": [[6.972, 3.762, 11.753], [2.232, 10.375, 11.376], [9.748, 5.706, 14.077], [4.388, 4.452, 6.371], [10.403, 9.032, 11.852], [7.135, 4.186, 6.304], [7.345, 0.559, 17.082], [8.097, 5.47, 6.68], [6.903, 2.279, 12.366], [2.338, 1.19, 6.115], [6.32, 1.146, 10.129], [5.652, 2.505, 7.748], [5.569, 7.242, 9.904], [6.993, 6.453, 10.18], [9.511, 5.203, 12.543], [0.326, 8.301, 8.74], [7.945, 8.194, 12.064], [5.387, 7.601, 8.349], [7.51, 8.94, 7.282], [6.523, 10.249, 12.55], [4.021, 5.618, 13.059], [2.685, 3.723, 8.083], [7.8, 0.941, 7.873], [1.421, 3.504, 11.309], [9.202, 10.196, 5.727], [6.046, 1.055, 11.738], [0.176, 9.542, 6.058], [4.095, 5.17, 11.506], [9.549, 5.746, 5.979], [3.038, 1.24, 11.397], [9.713, 6.426, 11.52], [5.148, 8.707, 6.087], [6.307, 1.23, 8.52], [0.181, 9.492, 7.672], [1.506, 8.933, 11.475], [5.426, 4.215, 11.505], [9.42, 8.204, 9.621], [4.332, 6.367, 10.457], [7.361, 5.102, 9.363], [5.132, 10.328, 6.343], [7.983, 4.648, 12.651], [1.743, 5.409, 6.143], [5.978, 4.854, 8.585], [2.643, 4.571, 11.125], [0.517, 6.892, 7.95], [3.36, 1.746, 9.867], [4.861, 6.55, 14.135], [0.481, 6.482, 6.376], [0.49, 7.967, 5.59], [2.345, 2.781, 5.658], [3.814, 0.568, 5.798], [5.654, 8.564, 10.824], [2.163, 8.155, 12.707], [0.129, 4.1, 12.088], [2.765, 4.144, 6.513], [6.256, 7.944, 7.018], [7.704, 3.835, 10.292], [5.578, 7.815, 13.37], [8.501, 5.274, 8.255], [4.478, 1.179, 12.097], [6.557, 0.323, 5.68], [7.849, 10.387, 6.611], [6.418, 8.666, 12.26], [1.496, 8.424, 9.885], [1.267, 0.123, 5.486], [1.058, 2.85, 9.845], [5.297, 0.058, 7.969], [2.272, 2.344, 8.829], [1.971, 1.234, 7.699], [5.749, 4.013, 7.194], [7.004, 6.656, 6.399], [9.317, 7.987, 11.242], [10.018, 2.219, 24.079], [7.179, 4.027, 17.176], [7.242, 7.476, 20.788], [0.494, 5.674, 20.329], [5.674, 7.629, 16.776], [3.62, 3.968, 24.506], [2.177, 7.466, 22.984], [4.768, 5.716, 24.072], [8.328, 4.017, 19.08], [4.136, 2.166, 18.662], [7.037, 5.9, 18.797], [10.016, 5.718, 24.088], [6.018, 5.717, 22.487], [6.06, 0.466, 24.453], [0.588, 2.126, 20.264], [4.685, 4.001, 20.488], [8.868, 7.469, 24.514], [4.423, 9.099, 18.564], [8.871, 0.475, 24.514], [7.044, 0.4, 20.87], [8.869, 3.967, 24.509], [4.766, 9.214, 24.078], [2.998, 0.054, 17.862], [0.767, 9.212, 22.502], [6.846, 2.316, 19.096], [8.456, 7.43, 18.958], [7.287, 4.235, 20.816], [0.811, 3.97, 24.452], [4.623, 7.485, 20.7], [9.944, 0.913, 16.108], [4.489, 5.862, 18.673], [3.295, 9.215, 22.69], [1.944, 7.525, 20.915], [1.401, 1.377, 18.265], [5.928, 5.608, 16.93], [8.547, 2.219, 22.69], [0.811, 0.468, 24.452], [7.433, 7.468, 22.98], [4.514, 0.317, 20.57], [3.619, 7.466, 24.505], [10.018, 9.218, 24.089], [5.823, 5.757, 20.424], [8.546, 9.22, 22.703], [3.292, 5.717, 22.689], [0.722, 9.333, 20.445], [0.774, 2.217, 22.497], [9.953, 3.898, 20.553], [1.791, 3.788, 17.557], [0.766, 5.721, 22.5], [3.298, 2.215, 22.695], [6.06, 3.973, 24.452], [5.418, 2.044, 20.488], [3.62, 0.464, 24.508], [5.698, 9.249, 20.435], [1.864, 0.526, 20.893], [9.975, 7.636, 20.271], [1.99, 5.874, 18.997], [7.434, 0.469, 22.986], [1.895, 9.054, 18.827], [8.545, 5.72, 22.699], [6.059, 7.463, 24.448], [3.19, 7.494, 19.286], [7.431, 3.97, 22.98], [3.282, 4.108, 18.92], [4.766, 2.216, 24.085], [9.932, 0.382, 20.407], [6.02, 2.223, 22.502], [4.414, 4.154, 16.79], [0.81, 7.469, 24.462], [6.021, 9.212, 22.495], [2.182, 3.966, 22.98], [2.183, 0.465, 22.981], [10.214, 8.587, 15.196], [9.364, 9.175, 17.961], [8.484, 6.835, 16.794], [6.962, 9.09, 18.757], [5.835, 2.28, 17.138], [1.094, 6.308, 16.063], [7.399, 9.176, 15.546], [2.335, 9.84, 16.235], [1.984, 3.767, 20.568], [9.8, 5.828, 15.948], [9.129, 9.691, 16.152], [8.281, 0.579, 19.061], [3.603, 6.811, 15.156], [9.6, 2.417, 18.586], [1.484, 2.744, 15.301], [6.077, 9.422, 16.986], [2.101, 2.315, 12.187], [2.598, 4.638, 15.655], [9.822, 4.038, 16.441], [0.484, 2.443, 16.812], [1.897, 8.246, 14.871], [9.592, 5.658, 18.799], [5.943, 5.643, 14.914], [4.784, 0.284, 16.633]]}, "structure_after_r2SCAN": {"cell_angstrom": [10.5, 10.5, 30.0], "elements": "Si O O O O O O Si O Si O O Si O Si Si O O O O O O O Si O Si Si Si O Si O O Si O Si O O O Si Si O O O O O O Si Si O O O O O O Si Si O O O O O Si Si O O O O Si O Si O Si Hf O O Hf O O Hf Hf Hf O O Hf O O Hf O O O O O O Hf Hf O O Hf O O O O O O O O Hf O O Hf O O Hf Hf O O Hf O O O O O O Hf O Hf O O O Hf O O O Hf Hf Hf Hf O O O O O Hf Hf O O O O Gd O O O O Ta Ta Gd O O O Ta O Gd O Ta Gd O O O", "tags": "111010101010111010011001010101100011111010010110000111001101001101000001211112221112221121212212111211121112221221221211222121111212212121212222111111111111111111111111", "positions_angstrom": [[7.071, 3.862, 11.807], [2.313, 10.391, 11.274], [9.929, 5.806, 14.104], [4.388, 4.452, 6.371], [10.598, 8.972, 11.845], [7.135, 4.186, 6.304], [8.017, 0.878, 16.785], [8.097, 5.47, 6.68], [6.934, 2.383, 12.419], [2.338, 1.19, 6.115], [6.376, 1.26, 10.118], [5.652, 2.505, 7.748], [5.632, 7.312, 9.91], [7.028, 6.478, 10.166], [9.669, 5.24, 12.605], [0.326, 8.301, 8.74], [8.098, 8.205, 12.044], [5.387, 7.601, 8.349], [7.51, 8.94, 7.282], [6.778, 10.372, 12.434], [4.212, 5.769, 13.19], [2.685, 3.723, 8.083], [7.8, 0.941, 7.873], [1.538, 3.528, 11.373], [9.202, 10.196, 5.727], [6.146, 1.154, 11.719], [0.176, 9.542, 6.058], [4.192, 5.29, 11.624], [9.549, 5.746, 5.979], [3.135, 1.24, 11.352], [9.856, 6.408, 11.513], [5.148, 8.707, 6.087], [6.307, 1.23, 8.52], [0.181, 9.492, 7.672], [1.676, 8.91, 11.383], [5.534, 4.357, 11.602], [9.461, 8.221, 9.645], [4.409, 6.497, 10.58], [7.363, 5.115, 9.364], [5.132, 10.328, 6.343], [8.142, 4.681, 12.686], [1.743, 5.409, 6.143], [5.978, 4.854, 8.585], [2.761, 4.624, 11.294], [0.517, 6.892, 7.95], [3.42, 1.776, 9.828], [5.201, 6.788, 14.094], [0.481, 6.482, 6.376], [0.49, 7.967, 5.59], [2.345, 2.781, 5.658], [3.814, 0.568, 5.798], [5.847, 8.692, 10.72], [2.487, 8.157, 12.533], [0.263, 4.104, 12.182], [2.765, 4.144, 6.513], [6.256, 7.944, 7.018], [7.739, 3.881, 10.321], [5.714, 8.062, 13.256], [8.501, 5.274, 8.255], [4.572, 1.138, 12.065], [6.557, 0.323, 5.68], [7.849, 10.387, 6.611], [6.624, 8.806, 12.147], [1.568, 8.416, 9.802], [1.267, 0.123, 5.486], [1.134, 2.909, 9.897], [5.297, 0.058, 7.969], [2.272, 2.344, 8.829], [1.971, 1.234, 7.699], [5.749, 4.013, 7.194], [7.004, 6.656, 6.399], [9.473, 7.97, 11.259], [10.763, 2.602, 23.778], [7.948, 4.49, 16.83], [7.986, 7.852, 20.514], [1.24, 6.073, 19.992], [6.265, 7.991, 16.498], [4.365, 4.351, 24.205], [2.922, 7.849, 22.683], [5.513, 6.099, 23.771], [9.062, 4.367, 18.832], [4.879, 2.536, 18.406], [7.774, 6.225, 18.584], [10.761, 6.101, 23.787], [6.763, 6.1, 22.186], [6.805, 0.849, 24.153], [1.334, 2.496, 20.01], [5.422, 4.376, 20.208], [9.613, 7.852, 24.214], [5.136, 9.498, 18.311], [9.616, 0.858, 24.213], [7.77, 0.799, 20.572], [9.614, 4.35, 24.209], [5.511, 9.596, 23.777], [3.699, 0.418, 17.611], [1.512, 9.594, 22.202], [7.589, 2.735, 18.756], [9.136, 7.802, 18.674], [8.01, 4.57, 20.548], [1.556, 4.353, 24.152], [5.368, 7.878, 20.426], [10.585, 1.238, 15.903], [5.242, 6.255, 18.452], [4.04, 9.598, 22.389], [2.681, 7.889, 20.621], [2.112, 1.665, 18.089], [6.607, 6.017, 16.72], [9.292, 2.602, 22.39], [1.556, 0.851, 24.152], [8.178, 7.851, 22.68], [5.265, 0.721, 20.31], [4.364, 7.849, 24.204], [10.763, 9.6, 23.789], [6.545, 6.133, 20.166], [9.291, 9.603, 22.402], [4.037, 6.1, 22.388], [1.455, 9.7, 20.166], [1.519, 2.6, 22.196], [10.672, 4.363, 20.236], [2.453, 4.079, 17.418], [1.511, 6.104, 22.2], [4.043, 2.598, 22.395], [6.805, 4.356, 24.152], [6.18, 2.437, 20.187], [4.365, 0.847, 24.208], [6.414, 9.641, 20.169], [2.603, 0.886, 20.607], [10.72, 7.961, 19.925], [2.748, 6.26, 18.682], [8.179, 0.852, 22.685], [2.631, 9.403, 18.564], [9.29, 6.102, 22.399], [6.804, 7.846, 24.148], [3.936, 7.869, 19.017], [8.176, 4.352, 22.68], [4.03, 4.47, 18.652], [5.511, 2.599, 23.784], [10.679, 0.734, 20.166], [6.765, 2.606, 22.201], [5.067, 4.554, 16.637], [1.555, 7.852, 24.161], [6.766, 9.595, 22.195], [2.927, 4.349, 22.679], [2.928, 0.848, 22.681], [10.762, 9.01, 14.849], [10.039, 9.49, 17.666], [8.95, 7.237, 16.568], [7.648, 9.421, 18.492], [6.542, 2.681, 16.778], [1.497, 6.617, 15.805], [7.964, 9.509, 15.247], [2.977, 10.248, 16.0], [2.708, 4.151, 20.313], [10.251, 6.009, 15.956], [9.695, 10.049, 15.871], [9.03, 0.938, 18.776], [4.074, 7.136, 15.208], [10.342, 2.755, 18.422], [2.289, 2.954, 15.131], [6.707, 9.779, 16.736], [2.214, 2.292, 12.175], [3.146, 4.984, 15.491], [10.526, 4.171, 16.25], [1.215, 2.678, 16.597], [2.396, 8.576, 14.704], [10.34, 6.019, 18.325], [6.398, 5.928, 14.709], [5.444, 0.674, 16.384]]}, "run_times": ["melt and quench of 2 cells with the learned potential PET-MAD, 64 runs (168 atoms): 2,312 to 5,656 s each on 4 vCPUs (AMD EPYC, Intel Xeon).", "r²SCAN relaxation in VASP, 128 runs (168 atoms): 1,260 to 5,704 s each on 16 vCPUs (AMD EPYC, Intel Xeon).", "HSE06 single point in VASP, 4 runs (168 atoms): 2,047 to 4,325 s each on 16 vCPUs (AMD EPYC)."]}